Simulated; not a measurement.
{"material": "amorphous Al₅₉Hf₄₁ oxide", "family": "amorphous high-κ oxides", "design": {"base": "Hf", "second": "Al", "second_percent": 59, "third": null, "third_percent": 0, "fourth": null, "fourth_percent": 0, "nitrogen": 0}, "nominal_atomic_percent": {"Al": 21.81, "Hf": 15.16, "O": 63.03}, "method": "The learned potential PET-MAD-S 1.6 cooled 6 melts of about 100 atoms (starting temperature 3600 to 4500 K) at 80 to 99 K/ps, with its pressure corrected to DFT's, to 45% of their starting temperature, and then to 300 K in a few ps. r²SCAN+rVV10 then relaxed each glass's atoms and volume at 0 K. Springs kept the hot anions from pairing. So fast a quench leaves more disorder than a real glass has, and the composition may really crystallise or unmix. VASP then calculated the cells in r²SCAN+rVV10 at one k-point, without spin. A cell counts as relaxed if no force is over 0.15 eV/Å. A learned potential proposes how the ions follow a strain or a field, and directions in which it slides are pinned. That can leave one cell's modulus a fifth too high. The moduli are Voigt's averages, an upper bound. Neighbours are counted within 1.32 times the cation's usual distance to its three nearest anions, and their means are over the cations. The mean bond length averages each kind of bond's median. The formation energy is from the elements' crystals and molecules, whose runs had their own cutoff and k-meshes, with no correction. The electrons' responses are plain r²SCAN's. The spectrum is of independent electrons on a finer mesh, with the empty bands raised by HSE06's shift. Tauc's line is fitted where α is 30,000 to 200,000 per cm, and no gap is given where it ends well below the cells' lowest transitions. The index is at 633 nm, from ε∞ in a finite field, with that spectrum's dispersion.", "check_against_measurements": {"summary": "Against measurements on dense films and bulk glasses of oxides and oxynitrides, this method's mean error, and its root-mean-square error in a change, were: density 1% low and 5% (45 cases); Young's modulus 18% low and 21% (29 cases); index 1% high and 3% (34 cases); dielectric constant κ 3% low and 37% (76 cases); Tauc gap 13% low and 23% (31 cases, and 1 with no value). Over amorphous materials of all sorts, they were 1% high and 2% for 50 bond lengths, and 1% high and 13% for 53 coordination numbers. No formation energy or thermal conductivity was compared.", "properties": {"density": {"bar": "met", "least_change_taken_as_resolved": "12%"}, "Young's modulus": {"bar": "missed, with an error in a change of 21% (23% among films), against a bar of 11% and 64% for predicting no change", "least_change_taken_as_resolved": "26%"}, "refractive index": {"bar": "missed, with an error in a change of 4.1% among films, against a bar of 3.5% and 19% for predicting no change", "least_change_taken_as_resolved": "7%"}, "dielectric constant κ": {"bar": "missed, with an error in a change of 37% (45% among films), against a bar of 15% and 90% for predicting no change", "least_change_taken_as_resolved": "57%"}, "Tauc gap": {"bar": "missed, with an error in a change of 23%, against a bar of 9% and 39% for predicting no change", "least_change_taken_as_resolved": "26%"}, "mean bond length": {"bar": "missed, with an error in a change of 2.7% among films, against a bar of 2% and 22% for predicting no change", "least_change_taken_as_resolved": "4%"}, "mean coordination number": {"bar": "missed, with an error in a change of 13% (15% among films), against a bar of 10% and 69% for predicting no change", "least_change_taken_as_resolved": "17%"}}}, "density_g_per_cm3": {"mean": 6.307, "standard_error": 0.057, "cells": 6}, "youngs_modulus_gpa": {"mean": 166.206, "standard_error": 8.733, "cells": 6}, "refractive_index": {"mean": 1.876, "standard_error": 0.007, "cells": 4}, "static_dielectric_constant": {"mean": 12.852, "standard_error": 0.406, "cells": 4}, "tauc_gap_ev": {"mean": 5.808, "standard_error": 0.023, "cells": 4}, "mean_coordination": {"mean": 5.422, "standard_error": 0.05, "cells": 6}, "mean_bond_length_angstrom": {"mean": 1.959, "standard_error": 0.002, "cells": 6}, "formation_energy_ev_per_atom": {"mean": -3.444, "standard_error": 0.003, "cells": 6}, "reuss_lower_bound_on_youngs_modulus_gpa": 145.858, "neighbours": {"Al": {"O": {"number": 4.712, "median_distance_angstrom": 1.821}}, "Hf": {"O": {"number": 6.451, "median_distance_angstrom": 2.105}}, "O": {"Al": {"number": 1.637, "median_distance_angstrom": 1.821}, "Hf": {"number": 1.545, "median_distance_angstrom": 2.105}}}, "spectrum": {"note": "Near and below the gap it includes the defect states that so fast a quench leaves.", "photon_energy_ev": [4.8, 5.3, 5.8, 6.3, 6.8, 7.3, 7.8, 8.3, 8.8], "epsilon_2": [0.0, 0.003, 0.028, 0.238, 0.839, 1.706, 2.63, 3.244, 3.435]}, "notes_on_the_results": {"remarks": ["HSE06's highest filled and lowest empty levels at Γ, which may be a defect's, lie 5.28, 5.46, 5.36, 5.58 eV apart in the cells. It puts the six levels on each side of the gap 1.15 eV further apart, on average, than r²SCAN does.", "Tauc's line is fitted to the cells' mean r²SCAN spectrum of independent electrons, raised by that much, where α is 30,000 to 200,000 cm⁻¹. α first reaches 10,000 cm⁻¹ at 6.00 eV and 100,000 cm⁻¹ at 6.70 eV.", "The cells' own indices are 1.877, 1.864, 1.894, 1.867, and those cells' mean density is 6.260 g/cm³."]}, "run_times": ["melt and quench on the learned potential PET-MAD-S 1.6, 4 runs (100 atoms): 6,745 to 7,017 s each on 4 vCPUs (AMD EPYC).", "r²SCAN+rVV10 relaxation in VASP, 6 runs (100 to 103 atoms): 227 to 526 s each on 16 vCPUs (AMD EPYC, Intel Xeon).", "r²SCAN response to a field in VASP, 4 runs (100 to 103 atoms): 585 to 1,465 s each on 16 vCPUs (AMD EPYC, Intel Xeon).", "r²SCAN+rVV10 force constants in VASP, 4 runs (100 to 103 atoms): 423 to 806 s each on 16 vCPUs (AMD EPYC, Intel Xeon).", "r²SCAN+rVV10 elastic constants in VASP, 6 runs (100 to 103 atoms): 654 to 1,284 s each on 16 vCPUs (AMD EPYC, Intel Xeon).", "HSE06 levels in VASP, 4 runs (100 to 103 atoms): 117 to 216 s each on 16 vCPUs (AMD EPYC, Intel Xeon).", "r²SCAN optical spectrum in VASP, 4 runs (100 to 103 atoms): 403 to 1,046 s each on 16 vCPUs (AMD EPYC).", "melt and quench on the learned potential PET-MAD-S 1.6 (with VASP's single points, to correct its pressure), 2 runs (100 to 103 atoms): 5,061 to 6,889 s each on 4 vCPUs (AMD EPYC, Intel Xeon)."]}